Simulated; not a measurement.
{"formula": "CoRh2Ga3", "space_group": "P4/mmm", "property": "magnetocrystalline anisotropy and orbital moments", "method": {"name": "r²SCAN with spin–orbit coupling, in the projected form, by second variation, summed by tetrahedra", "program": "dft", "known_error": "On 20 ferromagnetic metals in our tests, given their measured structures and orders, it had the measured easy direction for 16 and the anisotropy constant within a factor of two for 10, but another order can reverse its sign. r²SCAN has no unique form for spins that can tilt. On 60 random magnets with small cells, in the DFT code but with smearing, older PAW data and coarser k-meshes, the spin–orbit part in its multicollinear form, which we trust less, differed from the projected form's by a median of 21%, and had the other sign for 6. In the projected form, second variation came within 10% of self-consistent runs for 56 of the 58 of those that had both."}, "notes": ["In the calculated order, spins are opposed in half of the Co–Co pairs at 2.95 Å and in all at 4.18 Å. The real crystal's pattern can be another.", "The anisotropy is for 0 K, and includes the dipolar energy. We haven't tested the orbital moments against measurements.", "The remaining notes are on the crystal's structure and ground state.", "r²SCAN puts the magnetic metals Cr, Fe and Co too low in energy beside many of their compounds, so one that has been made can seem unstable, most of all where that element is among its competing phases.", "r²SCAN can give a metal moments that are too large, or that the real one lacks, and can choose the wrong order."], "caution": "The crystal's structure or ground state is in some doubt; see the notes after the results.", "values": {"anisotropy_constant_MJ_per_m3": 0.04, "anisotropy_energy_meV_per_magnetic_atom": 0.019, "easy_axis": "b", "hard_axis": "a", "direction_is_clear_of_the_k_point_error": true, "orbital_moments_μB": {"spins along b": {"Co": 0.041}, "spins along c": {"Co": 0.042}}}, "structure": {"cell": {"a": 2.955, "c": 8.912}, "sites": [["Co", "1a", 0, 0, 0], ["Rh", "2g", 0, 0, 0.3291], ["Ga", "1d", 0.5, 0.5, 0.5], ["Ga", "2h", 0.5, 0.5, 0.155]], "relaxed_in": "r²SCAN", "starting_structure": "a calculated one from the Alexandria database"}, "ground_state": {"method": "r²SCAN", "program": "dft", "energy_above_hull_meV_per_atom": 2, "magnetic_order": "antiferromagnetic", "kind_of_order_is_decided_in_this_method": false}, "notes_on_the_results": {"notes": ["Spin–orbit coupling is added to the collinear state by second variation. In r²SCAN the spin moments within atomic spheres are Co ±1.10, Rh ±0.06 μB.", "The easiest direction is b. Spins along c cost 0.0193 meV per magnetic atom more, and along a, the hardest, 0.0359. The barrier between the first two is K = 0.0397 MJ/m³, to within about 0.0168 from the k-points and how they are summed. The order has less symmetry than the crystal, and this is for the domain whose spins are reversed by the shortest step along b and kept by that along a.", "In meV per magnetic atom, the energy along c less that along b is made of +0.0189 from spin–orbit coupling in second variation with smearing, +0.0081 from removing the smearing and −0.0077 from the dipolar fields between the atoms (without a sample's shape). Half the change in each element's spin–orbit energy is Co −0.0163, Rh +0.0302, Ga −0.0002. That splits what two elements cause together equally between them, and would add up to the first part if second order were exact.", "Orbital moments are means over a site's atoms, projected on orthogonalised (Löwdin) atomic orbitals, in second variation, and positive where parallel to the atom's spin.", "The dipolar part is summed over the spin density of the run without spin–orbit coupling. It leaves out each atom's field on itself, taking an atom to be all the points that lie nearest to it. With touching spheres as the atoms, it would be −0.0072 meV per magnetic atom, in place of −0.0077.", "In its projected form, r²SCAN sees the spin density only along the direction that is being tested, so a tilt of the spins away from that direction has no exchange field.", "The finest k-mesh has 3,024 points. The directions' energies are summed on it by tetrahedra, which have no smearing but converge more slowly with the k-mesh. The density, the spin and orbital moments and the elements' shares have a Gaussian smearing of 0.1 eV. The PAW data and the cutoff, of 561 eV, are the defaults of the DFT code.", "The remaining notes are on the crystal's structure and ground state.", "The magnetic order is undecided, since the lowest states are too close to rank with confidence.", "In its magnetic order, a distortion strains the crystal by up to 0.3%, which is averaged out in the structure that is given."]}, "run_times": {"this_property": ["r²SCAN single point (12 atoms, 378 k-points, spin-polarised): 16 s on 8 vCPUs (Intel Xeon).", "NumPy and SciPy, dipolar sum over the spin density: 3 s on 8 vCPUs (Intel Xeon).", "r²SCAN single point with force-theorem magnetic anisotropy, continued from the converged state (12 atoms, 378 k-points, 3,024-point k-mesh for the non-self-consistent bands, spin-polarised): 4.8 min on 8 vCPUs (Intel Xeon).", "Together these used 41 vCPU-minutes."]}}